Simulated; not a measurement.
{"step": "CH3CH* → CH3C* + H*", "face": "NiSi(111)", "about": "Part of a network of reactions for the thermal atomic layer deposition of NiSi on itself. The slab was cut from the crystal at rev-vdW-DF2's lattice (a = 5.156, b = 3.364, c = 5.600 Å), and is 8.2 Å thick, with its lowest 57% of atoms held and Ni and Si outermost. In rev-vdW-DF2 it had the lowest surface energy, by only 1 to 3%, of 39 endings of 9 low-index faces that aren't polar, each in its smallest cell, at chemical potentials midway between those of the film's equilibria with its two neighbouring solids. In rev-vdW-DF2's tests of this slab with Cl, CO and an adatom, a finer k-mesh than the energies' moved an energy of adsorption by up to 0.01 eV (0.8%), a wider cell (where the site was the same) by 0.009 eV (0.7%), and more held layers by 0.03 eV (2.3%), where the percentages are of those energies' mean size.", "method": "Plane-wave PAW DFT in our DFT code. rev-vdW-DF2 made the structures and vibrations, from starts that learned potentials proposed, and r²SCAN+rVV10, optB88-vdW and RPBE are single points on those structures. optB88-vdW is close kin to rev-vdW-DF2, so their agreement shows little, and RPBE has no dispersion, so it binds large fragments too weakly. A star marks what is adsorbed. Each fragment is alone in its cell on a clean face, where a film that grows is crowded and rough. Energies are electronic, with no zero-point energy unless they say so. The slab is Ni42Si48, with its lowest 51 atoms held, in a cell of 1.16 nm² by 25 Å, with a dipole correction. Its k-mesh is 2×2 shifted for structures and 3×3 shifted for energies, which are extrapolated from a Gaussian smearing of 0.2 eV. Each energy had a search for lower electronic states. rev-vdW-DF2's also tested for a magnet, and the other methods have spin only where it found one. Wavenumbers are with the slab held still, so by the reduced mass the stretch of a bond to one of its atoms is too low, by up to about half where that atom is much the lighter. Reactants and products are each at their lowest found, and apart, from runs that aren't among those timed here. Atoms count as bonded within 1.22 times the sum of their covalent radii plus 0.1 Å, and hollows of different stacking aren't told apart.", "search": "The learned potential PET-MAD began 18 scans and 40 guesses with the bonds half made, and refined the lowest, which it also tried at 24 other places. Another learned potential climbed from 32 copies of the lowest tops. DFT tried 3 of the lowest paths, and a lower one may exist. Moves between sites and conformers are taken to be faster than the step. One calculator jumped between all these structures, which is the likely cause of any warning on its trajectory's energy.", "known_errors": ["Against 15 barriers of small molecules on Ru, Rh, Ir and NiAl, derived from measurements (three are those of functionals that match molecular beams, one of them RPBE), the mean absolute error was 0.41 eV (46% of the mean size) in rev-vdW-DF2, 0.50 (55%) in r²SCAN+rVV10, 0.35 (39%) in optB88-vdW and 0.16 (18%) in RPBE. On average rev-vdW-DF2 put the 7 from the gas 0.56 eV (77%) too low, the 5 splittings on the surface 0.29 eV (31%) too low and the 3 recombinations 0.28 eV (22%) too high. In rev-vdW-DF2, 29 differences between them of over 0.2 eV (0.87 on average) were 58% off, and 86% had the right sign. So rev-vdW-DF2 missed our pass mark (0.2 eV and 25%, with differences under 50% off and 85% right in sign). RPBE met it. Trends between faces are barely tested. No measured case had a halogen, a precursor or a large ligand, or was on Mo or a silicide.", "A random 162 steps were searched again on PET-MAD alone, about three times as hard and from another seed. In rev-vdW-DF2 its top was over 0.1 eV lower (about 14% of a typical barrier) in 24, and that much higher in 11. Only 10 of the lower ones were converged saddles that lead to the products, and those were at most 0.5 eV lower.", "As a test of the program alone, VASP made r²SCAN+rVV10 single points on the same structures for 1099 steps of smaller fragments without spin. Its barriers differed from our DFT code's by a mean 0.004 eV (0.6% of their mean size), and by at most 0.03."], "outcome": "The top is a saddle that was converged on DFT's forces, with a negative curvature along its mode. DFT relaxations from its two sides gave the structures before and after it. Those could stop at 0.05 eV/Å, so either may be a shelf and no true minimum.", "top_above_the_reactants_eV": {"rev-vdW-DF2": 1.15, "r²SCAN+rVV10": 1.22, "optB88-vdW": 1.16, "RPBE": 1.13, "range": "0.09 eV, 8% of their mean size (0.07 eV without RPBE)"}, "reaction_energy_eV": {"rev-vdW-DF2": 0.04, "r²SCAN+rVV10": -0.01, "optB88-vdW": 0.05, "RPBE": 0.07, "range": "0.08 eV, of values near zero (0.06 eV without RPBE)", "signs": "too near zero to tell"}, "rates": {"about": "By transition-state theory, at kT/h over the highest in free energy of the top and the two sides, with no tunnelling, diffusion or count of equivalent paths. Where two fragments meet, a constant is per site, and is to be multiplied by both coverages. The adsorbate's atoms vibrate harmonically on a rigid slab, with imaginary modes and those under 50 cm⁻¹ raised to that, which understates the entropy of what is loosely bound.", "°C": [200, 300, 400], "forward": {"rev-vdW-DF2_zero_point_change_to_the_top_eV": -0.17, "rev-vdW-DF2_prefactor_over_the_top_at_300_°C_per_s": "1.5e+13", "log10_rate_constant_per_s": {"rev-vdW-DF2": [2.7, 4.6, 5.9], "r²SCAN+rVV10": [1.9, 3.9, 5.4], "optB88-vdW": [2.6, 4.5, 5.9], "RPBE": [2.8, 4.7, 6.0], "range": [0.9, 0.8, 0.6], "range_without_RPBE": [0.8, 0.7, 0.5]}}, "backward": {"rev-vdW-DF2_zero_point_change_to_the_top_eV": -0.06, "rev-vdW-DF2_prefactor_over_the_top_at_300_°C_per_s": "1.0e+13", "log10_rate_constant_per_s": {"rev-vdW-DF2": [1.8, 3.8, 5.2], "r²SCAN+rVV10": [0.5, 2.7, 4.3], "optB88-vdW": [1.8, 3.8, 5.2], "RPBE": [2.3, 4.2, 5.5], "range": [1.8, 1.5, 1.2], "range_without_RPBE": [1.3, 1.1, 0.9]}}}, "in_rev-vdW-DF2": {"apart": {"CH3CH*": "C to 2 Si", "CH3C*": "C to 3 Si", "H*": "H to 1 Si"}, "along_the_path": {"before": {"eV_against_the_top_on_the_structures_mesh": -1.16, "parting_C1–H2_Å": 1.11, "bonded": "C to 2 Si"}, "top": {"eV_against_the_top_on_the_structures_mesh": 0.0, "parting_C1–H2_Å": 1.75, "bonded": "C to 2 Si; H to 1 Si"}, "after": {"eV_against_the_top_on_the_structures_mesh": -1.05, "parting_C1–H2_Å": 4.04, "bonded": "C to 3 Si; H to 1 Si"}}, "at_the_top": {"bonds_to_the_slab_Å": {"C1–Si(s)": [1.85, 1.89], "H2–Si(s)": [1.64]}, "own_bonds_Å": {"C1–C3": 1.5, "C3–H4": 1.1, "C3–H5": 1.1, "C3–H6": 1.1}, "bader_charge_e": -1.7, "bader_charges_e": {"C1": -1.43, "H2": -0.37, "C3": 0.04, "H4": 0.02, "H5": 0.02, "H6": 0.02}, "work_function_eV": {"clean": 4.92, "with_it": 4.65}, "largest_move_of_a_slab_atom_Å": 0.22, "wavenumbers_cm-1": "1055i 107 134 160 337 420 546 689 949 1023 1094 1340 1408 1416 1421 2906 2956 2991", "structure_Å": "C1 0.00 0.00 1.01; H2 1.35 1.10 1.21; C3 -0.46 -0.28 2.41; H4 0.40 -0.50 3.07; H5 -1.03 0.55 2.83; H6 -1.11 -1.18 2.43; Si(s) -0.80 1.06 -0.29; Si(s) 0.93 -1.12 -0.20; Si(s) 2.34 1.64 0.02"}}, "run_times": ["a search for a fragment's poses with the learned potential PET-MAD (96 atoms): 250 s on 16 vCPUs (AMD EPYC).", "a search for a step's saddles with the learned potential PET-MAD (96 atoms): 815 s on 16 vCPUs (AMD EPYC).", "rev-vdW-DF2 search for a saddle and its ends in our DFT code, with the learned potential PET-MAD choosing the steps (96 atoms): 997 s on 16 vCPUs (AMD EPYC).", "rev-vdW-DF2 relaxation of a slab in our DFT code (90 atoms): 40 s on 16 vCPUs (AMD EPYC).", "rev-vdW-DF2 single point on a slab in our DFT code, with a search for lower electronic states, 3 runs (90 to 96 atoms): 27 to 448 s each on 16 vCPUs (AMD EPYC).", "r²SCAN+rVV10 single point on a slab in our DFT code, with a search for lower electronic states, 2 runs (90 to 96 atoms): 126 to 218 s each on 16 vCPUs (AMD EPYC).", "optB88-vdW single point on a slab in our DFT code, with a search for lower electronic states, 2 runs (90 to 96 atoms): 44 s each on 16 vCPUs (AMD EPYC).", "RPBE single point on a slab in our DFT code, with a search for lower electronic states, 2 runs (90 to 96 atoms): 29 to 64 s each on 16 vCPUs (AMD EPYC).", "searches for saddles and their ends with a learned potential, and not DFT (96 atoms): 12 s on one shared H100.", "rev-vdW-DF2 force constants of an adsorbate by finite differences in our DFT code (96 atoms): 893 s on 16 vCPUs (AMD EPYC)."]}